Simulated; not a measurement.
{"formula": "Nb3Mn8Fe", "space_group": "P3m1", "property": "electric field gradients and quadrupole couplings", "method": {"name": "r²SCAN", "program": "dft", "known_error": "In our tests on 74 crystals, none a known magnet or with a U, 83 quadrupole couplings lay typically 10% from the measured ones, but small ones can be far off, and in four salts with nearly degenerate d orbitals Fe's Mössbauer splittings were mostly 1.6 to 3 times too large."}, "notes": ["The gradients are for atoms at rest. Vzz is the tensor's principal value of largest size. A coupling is the size of eQVzz/h, for the isotope's tabulated quadrupole moment Q (Stone, IAEA, INDC(NDS)-0833, 2021). A site's number counts its element's sites in the structure's order.", "The remaining notes are on the crystal's structure and ground state.", "r²SCAN puts the magnetic metals Cr, Fe and Co too low in energy beside many of their compounds, so one that has been made can seem unstable, most of all where that element is among its competing phases.", "r²SCAN can give a metal moments that are too large, or that the real one lacks, and can choose the wrong order."], "caution": "The crystal's structure or ground state is in some doubt; see the notes after the results.", "structure": {"cell": {"a": 4.945, "c": 7.959}, "sites": [["Nb", "1a", 0, 0, 0], ["Nb", "1a", 0, 0, 0.3751], ["Nb", "1b", "1/3", "2/3", 0.5177], ["Mn", "1c", "2/3", "1/3", 0.4291], ["Mn", "1c", "2/3", "1/3", 0.9355], ["Mn", "3d", 0.4937, 0.5063, 0.183], ["Mn", "3d", 0.8372, 0.1628, 0.6892], ["Fe", "1b", "1/3", "2/3", 0.8727]], "relaxed_in": "r²SCAN", "starting_structure": "a calculated one from the Alexandria database"}, "values": {"sites": {"Nb1": {"Vzz_1e21_V_per_m2": -3.79, "asymmetry": 0.36, "Vzz_axis": "towards a neighbouring Nb", "isotope": "93Nb", "quadrupole_coupling_size_MHz": 29.3, "highest_NQR_line_MHz": 4.83}, "Nb2": {"Vzz_1e21_V_per_m2": -1.36, "asymmetry": 0.24, "Vzz_axis": "towards a neighbouring Mn", "isotope": "93Nb", "quadrupole_coupling_size_MHz": 10.5, "highest_NQR_line_MHz": 1.75}, "Nb3": {"Vzz_1e21_V_per_m2": -3.06, "asymmetry": 0.61, "Vzz_axis": "towards a neighbouring Mn", "isotope": "93Nb", "quadrupole_coupling_size_MHz": 23.7, "highest_NQR_line_MHz": 3.82}, "Mn1": {"Vzz_1e21_V_per_m2": -1.7, "asymmetry": 0.35, "isotope": "55Mn", "quadrupole_coupling_size_MHz": 13.6, "highest_NQR_line_MHz": 3.98}, "Mn2": {"Vzz_1e21_V_per_m2": -3.83, "asymmetry": 0.17, "isotope": "55Mn", "quadrupole_coupling_size_MHz": 30.6, "highest_NQR_line_MHz": 9.12}, "Mn3": {"Vzz_1e21_V_per_m2": -0.84, "asymmetry": 0.45, "isotope": "55Mn", "quadrupole_coupling_size_MHz": 6.7, "highest_NQR_line_MHz": 1.94}, "Mn4": {"Vzz_1e21_V_per_m2": -2.57, "asymmetry": 0.45, "isotope": "55Mn", "quadrupole_coupling_size_MHz": 20.5, "highest_NQR_line_MHz": 5.92}, "Fe": {"Vzz_1e21_V_per_m2": -1.72, "asymmetry": 0.46}}}, "ground_state": {"method": "r²SCAN", "program": "dft", "energy_above_hull_meV_per_atom": 78, "magnetic_order": "antiferromagnetic"}, "notes_on_the_results": {"notes": ["By Löwdin's projections, Nb1's d orbitals hold 4.57 electrons, and dxy + dx²−y² − (dxz + dyz)/2 − dz² is −0.05, with z along the axis of Vzz; Nb2's d orbitals hold 4.46 electrons, and dxy + dx²−y² − (dxz + dyz)/2 − dz² is −0.03, with z along the axis of Vzz; Nb3's d orbitals hold 4.50 electrons, and dxy + dx²−y² − (dxz + dyz)/2 − dz² is −0.06, with z along the axis of Vzz. These counts move charge from anions to cations, so they compare only between sites with like neighbours, and to about 0.03 electron. A positive imbalance makes Vzz more positive, but uneven p orbitals, which aren't counted, often outweigh it.", "At Mn1, Mn2, Mn3, Mn4 and Fe, a coarser mesh of k-points may change the gradient by up to a quarter, or by 0.04 × 10²¹ V/m² where it is small.", "The gradients are those of the magnetic state, whose order, uneven filling of the orbitals or slight distortion can give a site a gradient or an asymmetry that the structure's symmetry forbids. Where it makes a site's atoms differ, the largest is given. Vzz runs from −0.84 to +0.75 at Mn3 and from −2.57 to −2.00 at Mn4. An NQR line leaves out the hyperfine field of that order, which would split it.", "The remaining notes are on the crystal's structure and ground state.", "In its magnetic order, a distortion strains the crystal by up to 1.2% and shifts atoms by up to 0.09 Å, which is averaged out in the structure that is given."]}, "run_times": {"this_property": ["r²SCAN single point with electric field gradients, 2 runs (24 atoms, spin-polarised): 2.5 min (288 k-points) and 9.4 min (648 k-points) on 16 vCPUs (AMD EPYC).", "r²SCAN single point (24 atoms, 288 k-points, spin-polarised): 3.4 min on 16 vCPUs (AMD EPYC).", "Together these used 4.1 vCPU-hours."]}}